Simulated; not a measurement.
{"formula": "VNi2Ir8", "space_group": "C2/m", "property": "relaxed structure and formation energy", "method": {"name": "r²SCAN", "program": "dft", "known_error": "On alloys and other crystals with few anions or none in our tests, it missed measured formation enthalpies by 0.05 eV per atom and volumes by 1.5% on average. Its competing phases and elements may have used any of our builds. Put on one zero, their energies agreed within 0.13 meV per atom in nine of ten, but about one magnetic run in fifty ended in another state."}, "notes": ["A learned potential took the relaxation's first steps, and DFT finished it. No distortion of lower symmetry was looked for, except any that an order of spins or orbitals brings, so the crystal may be unstable against one.", "The values with spin–orbit coupling rest on a further run, with no atom moved. All the others leave it out.", "The hull is built from a list of measured and predicted phases of these elements, in the same method. Most of those were relaxed by a learned potential and then loosely by DFT, which in a few left the potential's cell as it was.", "In our tests the cohesive energies of 22 transition metals missed by 0.4 eV per atom on average, and a compound carries its elements' errors in proportion.", "The states at the Fermi level are averaged over about 0.1 eV.", "A label such as Ir1 counts that element's sites, in the structure's order.", "The formation energy is relative to bcc V, ferromagnetic fcc Ni and fcc Ir.", "Our list of phases has no other structure of this formula, so none was compared."], "structure": {"cell": {"a": 13.584, "b": 3.783, "c": 6, "beta": 105.79}, "sites": [["V", "2a", 0, 0, 0], ["Ni", "4i", 0.2735, 0, 0.3677], ["Ir", "4i", 0.0939, 0, 0.4538], ["Ir", "4i", 0.1817, 0, 0.9092], ["Ir", "4i", 0.3646, 0, 0.8202], ["Ir", "4i", 0.4567, 0, 0.2684]], "relaxed_in": "r²SCAN", "before_relaxation": {"source": "a calculated one from the Alexandria database", "space_group": "C2/m", "cell": {"a": 13.713, "b": 3.812, "c": 6.048, "beta": 105.63}, "sites": [["V", "2a", 0, 0, 0], ["Ni", "4i", 0.2736, 0, 0.368], ["Ir", "4i", 0.0933, 0, 0.4533], ["Ir", "4i", 0.1816, 0, 0.9088], ["Ir", "4i", 0.3648, 0, 0.8209], ["Ir", "4i", 0.4566, 0, 0.2683]]}}, "values": {"formation_energy_eV_per_atom": -0.161, "energy_above_hull_meV_per_atom": 48, "cohesive_energy_eV_per_atom": 6.61, "band_gap_eV": 0.0, "states_at_fermi_level_per_eV_per_atom": 0.91, "unenhanced_sommerfeld_coefficient_mJ_per_K2_per_mol_of_atoms": 2.14, "density_g_per_cm3": 19.1, "volume_Å3_per_atom": 13.49, "magnetic_order": "none", "formation_energy_with_spin_orbit_eV_per_atom": -0.166, "band_gap_with_spin_orbit_eV": 0.0, "states_at_fermi_level_with_spin_orbit_per_eV_per_atom": 0.92, "dimensions_of_bonding": 3, "is_polar": false, "nearest_neighbours_Å": {"Ir–Ir": 2.62, "Ni–Ir": 2.63, "V–Ir": 2.65}, "neighbours": {"V": "12 Ir (8 at 2.65 and 4 at 2.67 Å) [cuboctahedron]", "Ni": "10 Ir at 2.63 to 2.71 Å and 2 Ni at 2.66 Å [cuboctahedron]", "Ir1": "3 Ni at 2.63 Å, 8 Ir at 2.66 to 2.76 Å and 1 V at 2.67 Å [cuboctahedron]", "Ir2": "8 Ir (3 at 2.67 and 5 at 2.68 Å), 1 V at 2.67 Å and 3 Ni at 2.69 Å [cuboctahedron]", "Ir3": "7 Ir at 2.62 to 2.68 Å, 2 V at 2.65 Å and 3 Ni (1 at 2.66 and 2 at 2.69 Å) [cuboctahedron]", "Ir4": "9 Ir at 2.62 to 2.73 Å, 2 V at 2.65 Å and 1 Ni at 2.71 Å [cuboctahedron]"}, "shortest_distances_of_other_pairs_Å": {"V–Ni": 3.77, "V–V": 3.78}, "lowest_mixture_of_other_formulas": [{"formula": "NiIr", "space_group": "I4_1/amd", "share_of_atoms": 0.364, "formation_energy_eV_per_atom": -0.021, "structure_is_from": "Alexandria"}, {"formula": "VIr3", "space_group": "P6_3/mmc", "share_of_atoms": 0.364, "formation_energy_eV_per_atom": -0.554, "structure_is_from": "the Materials Project"}, {"formula": "Ir", "share_of_atoms": 0.273}], "energy_above_that_mixture_meV_per_atom": 48}, "notes_on_the_results": {"notes": ["The VIr₃ in the mixture lies 19 meV per atom below a measured form, which is in space group Pm-3m (COD 1538096).", "Weak moments appear on a coarse mesh of k-points, but not on the finest."]}, "run_times": {"relaxation_and_ground_state": ["The learned potential PET-OMat, first guess at the structure, which DFT may not use (11 atoms): 9 s on 4 vCPUs (AMD EPYC).", "r²SCAN single point, 2 runs (11 atoms): 13 s (225 k-points, light settings) and 34 s (72 k-points, spin-polarised) on 4 vCPUs (Intel Xeon).", "r²SCAN single point, 23 runs (spin-polarised): from 8 s (11 atoms, 240 k-points, light settings) to 64 s (22 atoms, 144 k-points, light settings) on 16 vCPUs, summing to 11 min.", "r²SCAN relaxation (11 atoms, 240 k-points, spin-polarised, 5 steps): 19 s on 16 vCPUs (AMD EPYC).", "r²SCAN single point with band energies (11 atoms, 336 k-points, bands at 404 k-points): 14 s on 16 vCPUs (AMD EPYC).", "r²SCAN single point with density of states (11 atoms, 135 k-points, 1,080-point k-mesh for the density of states): 7 s on 16 vCPUs (AMD EPYC).", "r²SCAN+SOC single point with density of states (11 atoms, 135 k-points, 1,080-point k-mesh for the density of states): 31 s on 16 vCPUs (AMD EPYC).", "Together these used 3.4 vCPU-hours."]}}